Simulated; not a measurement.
{"formula": "Sr2AgHg", "space_group": "Amm2", "property": "optical response and colour of a metal", "method": {"name": "r²SCAN", "program": "dft", "known_error": "In our tests on 21 metals, its reflectance near 633 nm missed the measured one by 4 percentage points in the median, but by 19 to 28 in copper, TiN and AuAl₂, and in an earlier test by 38 in VN."}, "notes": ["The spectrum is that of independent particles, without local fields or spin–orbit coupling. The free electrons' damping isn't calculated, but taken as 0.1 eV. The transitions between bands are smeared by 0.1 eV, and their lifetimes, which would smooth peaks and dips, are left out.", "A reflectance is a flat surface's at normal incidence, and the colour is that of its mirror reflection in daylight. They and ε are means over polarisations. The film is free-standing and has that mean ε, and the sunlight is AM1.5G. The sphere is far smaller than the wavelength, and a value for a range is a mean over photon energy. The dip is the lowest clear local minimum from 390 to 750 nm, and its place is only rough.", "r²SCAN puts the filled d bands of Ag too high, so any transitions from them begin too low, in a true metal by some tenths of an eV.", "The lowest plasmon is taken as the first energy at which ε₁ rises through zero with an ε₂ under 2, or under 5 if that zero is sharp. The strongest peak of energy loss can lie far higher."], "caution": "The crystal's structure or ground state is in some doubt; see the notes after the results.", "structure": {"cell": {"a": 4.841, "b": 4.451, "c": 12.112}, "sites": [["Sr", "2a", 0, 0, 0], ["Sr", "2b", 0.5, 0, 0.2812], ["Ag", "2a", 0, 0, 0.7128], ["Hg", "2b", 0.5, 0, 0.5675]], "relaxed_in": "r²SCAN", "starting_structure": "a calculated one from the Alexandria database"}, "values": {"unscreened_plasma_energy_of_free_electrons_eV": 3.8, "least_unscreened_plasma_energy_over_polarisations_eV": 3.35, "polarisation_of_plasmon_and_onset": "along a", "lowest_plasmon_eV": 4.01, "interband_onset_eV": null, "width_of_clear_window_above_plasmon_eV": 0.0, "reflectance_percent": {"450 nm": 49, "550 nm": 66, "633 nm": 70, "650 nm": 71}, "permittivity_at_633_nm": {"ε1": -9.2, "ε2": 7.3}, "dip_in_reflectance": {"wavelength_nm": 480, "reflectance_percent": 48}, "interband_ε2": {"0.5 eV": 72, "0.75 eV": 54, "1 eV": 33, "1.25 eV": 19, "1.5 eV": 13, "2 eV": 6.8, "3 eV": 4.7, "5 eV": 2.8}, "plasmonic_quality_−ε1/ε2_at_633_nm": 1.3, "colour_CIELAB": {"L*": 84, "a*": 3, "b*": 14, "C*": 14}, "sunlight_absorbed_by_an_opaque_piece_percent": 31, "daylight_through_a_10_nm_film_percent": 54, "width_of_hyperbolic_range_eV": 0.0, "absorption_of_a_small_sphere_in_water_um2_per_um3": {"400 to 700 nm": 43, "700 to 1350 nm": 5.5}, "mean_interband_ε2_from_800_to_2500_nm": 36}, "ground_state": {"method": "r²SCAN", "program": "dft", "energy_above_hull_meV_per_atom": 14, "magnetic_order": "none"}, "notes_on_the_results": {"notes": ["The free electrons' plasma energy is 3.80 eV (4.3 along a, 3.6 along b and 3.4 along c). The plasmon is given for light polarised along a, where the crystal conducts best. With the transitions between bands, the lowest plasmon lies at 4.01 eV, where that polarisation's ε₁ rises through zero and ε₂, with the free electrons' part, is 1.7. By axis, the lowest plasmons are: 4.01 eV along a, 4.16 eV along b and 4.53 eV along c.", "Up to 8 eV, the mean ε₂ of the transitions between bands has local peaks of 5.7 at 2.7 eV and 3.4 at 5.3 eV. For light polarised along a, the ε₂ of the transitions between bands is already over 1 at 0.3 eV, the lowest energy that is looked at, so no onset is given. It is over 1 at the plasmon, so no clear window, in which it would stay under 1, opens there.", "At 633 nm, depending on the polarisation, it reflects 76% along a, 67% along b and 68% along c, a contrast of 9 points.", "Between 0.5 and 5 eV, a small sphere of it in water absorbs with its most prominent peak at 3.40 eV, where its cross-section for each volume is 143 μm² per μm³ and ε is −2.8 + 1.8i for the polarisation that absorbs most. The sphere's plasmon needs ε₁ near −3.5 and a small ε₂.", "From 6.21 eV to 7.66 eV, ε₁ is negative for one polarisation and positive for another, and that is the widest of several such stretches. But to count as hyperbolic it has to be larger in size than ε₂ in both, and no such range is 0.05 eV wide. Within that stretch it comes nearest at 6.99 eV, where ε is −0.35 + 1.7i along a, 0.48 + 2.4i along b and −0.20 + 1.9i along c.", "The remaining notes are on the crystal's structure and ground state.", "Learned potentials relaxed some other structures of this formula and put them higher, and DFT didn't calculate them, so one may still be lower."]}, "run_times": {"this_property": ["r²SCAN single point with independent-particle optics (4 atoms, 480 k-points, 240-point k-mesh for the optics, 77 bands, k·p interpolation between the k-points): 79 s on 4 vCPUs (Intel Xeon)."]}}